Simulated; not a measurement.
{"formula": "Tl3TaS4", "space_group": "I-43m", "property": "an insulator's gap by self-consistent GW, the same whatever the starting functional", "method": {"name": "QSGW, starting from the crystal as relaxed in r²SCAN+rVV10", "program": "VASP 6.6.1; our DFT code", "as_run": ["QSGW, by VASP on top of our DFT code's G₀W₀, on the structure that r²SCAN+rVV10 relaxed in our DFT code, without spin–orbit coupling or phonons. Starting from HSE06, the levels and orbitals are iterated in both G and the screening."], "by_quantity": ["band gap, least direct gap: QSGW"], "in_general": "Quasiparticle self-consistent GW iterates the levels and orbitals until they reproduce themselves, so it doesn't depend on the starting functional. Its screening lacks the attraction between electrons and holes and is too weak, so its gaps were 0.55 eV wider than measured ones on average over 154 crystals (Großmann and colleagues, 2025). Spin–orbit coupling and phonons, which both narrow gaps, are left out. Our DFT code calculates the first step and VASP the further cycles. Our own scripts extrapolate the first step in plane waves and k-points, add the cycles' change, corrected for their coarse mesh, and interpolate onto denser bands."}, "notes": ["QSGW, by VASP on top of our DFT code's G₀W₀, on the structure that r²SCAN+rVV10 relaxed in our DFT code, without spin–orbit coupling or phonons. Starting from HSE06, the levels and orbitals are iterated in both G and the screening."], "values": {"band_gap_by_QSGW_in_eV": 4.05, "least_direct_gap_by_QSGW_in_eV": 4.05}, "structure": {"cell": {"a": 7.652}, "sites": [["Tl", "6b", 0, 0.5, 0.5], ["Ta", "2a", 0, 0, 0], ["S", "8c", 0.1718, 0.1718, 0.1718]], "relaxed_in": "r²SCAN+rVV10", "starting_structure": "a measured one from the Crystallography Open Database"}, "notes_on_the_results": {"notes": ["Band gap by QSGW: 4.05 eV, direct, at N. Other k-points, in another valley or along a flat band, lie so near an edge in energy that whether the gap is direct is too close to tell. Taken at face value, the conduction band is 0.01 eV higher at H than at N.", "Between the two edge states HSE06 gives a gap of 3.23 eV, one step of GW from it gives 3.77 and QSGW gives 4.05.", "Spin–orbit coupling narrows r²SCAN's gap by 0.57 eV, which isn't included."], "on_the_method": {"caveats": ["The numerical error is about ±0.13 eV, its largest part from interpolating between the mesh's k-points."], "uncertainty_of_the_calculation": {"band gap": "0.13 eV"}}}, "run_times": {"this_calculation": ["Our DFT code, G₀W₀@HSE06 quasiparticle energies with their ground state, 2 runs (8 atoms, 547 bands, 100 eV screening cutoff): 59 s (16 k-points) and 88 s (32 k-points) on 4 vCPUs (AMD EPYC).", "Our DFT code, G₀W₀@r²SCAN quasiparticle energies with their ground state, 4 runs (8 atoms, 2 k-points): from 7 s (547 bands, 100 eV screening cutoff) to 47 s (2,190 bands, 260 eV screening cutoff) on 4 vCPUs (AMD EPYC), summing to 84 s.", "Our DFT code, r²SCAN+rVV10 single point with band energies (8 atoms, 4×4×4 k-mesh, bands at 3 k-points): 6 s on 4 vCPUs (AMD EPYC).", "Our DFT code, r²SCAN single point, 2 runs (8 atoms): 9 s (6×6×6 k-mesh) and 11 s (4×4×4 k-mesh) on 4 vCPUs.", "Our DFT code, r²SCAN single point with band energies, 4 runs (8 atoms, 4×4×4 k-mesh): from 6 s (bands at 32 k-points) to 16 s (bands at 25 k-points) on 4 vCPUs, summing to 39 s.", "Our DFT code, r²SCAN+SOC single point with band energies (8 atoms, 4×4×4 k-mesh, with a search for the band edges over many further k-points): 11 s on 16 vCPUs (Intel Xeon)."]}}